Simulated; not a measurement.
{"formula": "Sc2RuPt", "space_group": "P4/mmm", "property": "optical response and colour of a metal", "method": {"name": "r²SCAN", "program": "dft", "known_error": "In our tests on 21 metals, its reflectance near 633 nm missed the measured one by 4 percentage points in the median, but by 19 to 28 in copper, TiN and AuAl₂, and in an earlier test by 38 in VN."}, "notes": ["The spectrum is that of independent particles, without local fields or spin–orbit coupling. The free electrons' damping isn't calculated, but taken as 0.1 eV. The transitions between bands are smeared by 0.1 eV, and their lifetimes, which would smooth peaks and dips, are left out.", "A reflectance is a flat surface's at normal incidence, and the colour is that of its mirror reflection in daylight. They and ε are means over polarisations. The film is free-standing and has that mean ε, and the sunlight is AM1.5G. The sphere is far smaller than the wavelength, and a value for a range is a mean over photon energy. The dip is the lowest clear local minimum from 390 to 750 nm, and its place is only rough.", "The lowest plasmon is taken as the first energy at which ε₁ rises through zero with an ε₂ under 2, or under 5 if that zero is sharp. The strongest peak of energy loss can lie far higher. Over 8 eV ε₁ often grazes zero, so the plasmon can be many eV wide, and another zero could have counted. Its energy hasn't been tested against measurement."], "structure": {"cell": {"a": 3.262, "c": 6.342}, "sites": [["Sc", "2g", 0, 0, 0.2413], ["Ru", "1c", 0.5, 0.5, 0], ["Pt", "1d", 0.5, 0.5, 0.5]], "relaxed_in": "r²SCAN", "starting_structure": "a calculated one from the Alexandria database"}, "values": {"unscreened_plasma_energy_of_free_electrons_eV": 4.32, "least_unscreened_plasma_energy_over_polarisations_eV": 3.9, "polarisation_of_plasmon_and_onset": "along c", "lowest_plasmon_eV": 11.79, "interband_onset_eV": null, "reflectance_percent": {"450 nm": 39, "550 nm": 49, "633 nm": 60, "650 nm": 61}, "permittivity_at_633_nm": {"ε1": -6.2, "ε2": 15}, "dip_in_reflectance": {"wavelength_nm": 430, "reflectance_percent": 38}, "interband_ε2": {"0.5 eV": 67, "0.75 eV": 65, "1 eV": 49, "1.25 eV": 33, "1.5 eV": 26, "2 eV": 15, "3 eV": 11, "5 eV": 13}, "plasmonic_quality_−ε1/ε2_at_633_nm": 0.4, "colour_CIELAB": {"L*": 76, "a*": 6, "b*": 13, "C*": 14}, "sunlight_absorbed_by_an_opaque_piece_percent": 40, "daylight_through_a_10_nm_film_percent": 35, "width_of_hyperbolic_range_eV": 0.0, "absorption_of_a_small_sphere_in_water_um2_per_um3": {"400 to 700 nm": 19, "700 to 1350 nm": 4.4}, "mean_interband_ε2_from_800_to_2500_nm": 47}, "ground_state": {"method": "r²SCAN", "program": "dft", "energy_above_hull_meV_per_atom": 0, "magnetic_order": "none"}, "notes_on_the_results": {"notes": ["The free electrons' plasma energy is 4.32 eV (3.9 across c and 5.1 along c). The plasmon is given for light polarised along c, where the crystal conducts best. That polarisation's ε₁ first rises through zero at 0.62 eV, but with an ε₂ of 45 that is too damped to count as a plasmon. The lowest zero that is sharp, or has little loss, is the plasmon at 11.79 eV.", "Up to 8 eV, the mean ε₂ of the transitions between bands has a local peak of 16 at 4.1 eV. For light polarised along c, the ε₂ of the transitions between bands is already over 1 at 0.3 eV, the lowest energy that is looked at, so no onset is given. A clear window, in which it stays under 1 just above the plasmon, is looked for only where the plasmon lies under 5 eV.", "At 633 nm, depending on the polarisation, it reflects 59% across c and 62% along c, a contrast of 3 points.", "Between 0.5 and 5 eV, a small sphere of it in water absorbs with its most prominent peak at 2.32 eV, where its cross-section for each volume is 23 μm² per μm³ and ε is 0.98 + 7.5i for the polarisation that absorbs most. By 5 eV that cross-section has risen further, to 43. The sphere's plasmon needs ε₁ near −3.5 and a small ε₂.", "From 4.26 eV to 4.72 eV, ε₁ is negative for one polarisation and positive for another, and that is the widest of several such stretches. But to count as hyperbolic it has to be larger in size than ε₂ in both, and no such range is 0.05 eV wide. Within that stretch it comes nearest at 4.33 eV, where ε is 0.99 + 14i across c and −1.3 + 18i along c."]}, "run_times": {"this_property": ["r²SCAN single point with independent-particle optics (4 atoms, 968 k-points, 484-point k-mesh for the optics, 70 bands, k·p interpolation between the k-points): 32 s on 4 vCPUs (AMD EPYC)."]}}